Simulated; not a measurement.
{"formula": "Cd(H2PO4)2·2H2O", "space_group": "P2_1/c", "property": "electric field gradients and quadrupole couplings", "method": {"name": "r²SCAN+rVV10", "program": "dft", "known_error": "In our tests on 74 crystals, 83 quadrupole couplings of various elements lay typically 10% from the measured ones, and within 25% four times in five, though small ones can be far off."}, "notes": ["The gradients are for atoms at rest. Vzz is the tensor's principal value of largest size. A coupling is the size of eQVzz/h, for the isotope's tabulated quadrupole moment Q (Stone, IAEA, INDC(NDS)-0833, 2021). A site's number counts its element's sites in the structure's order.", "Our tests had no ²H. Where water or a CH₃, NH₃ or NH₄ group turns, a measured coupling is an average, and can be far smaller.", "The remaining notes are on the crystal's structure and ground state.", "The gap in r²SCAN+rVV10 is typically 20 to 30% too narrow, by our tests."], "caution": "Some of these results are doubtful; see the notes after them.", "values": {"sites": {"Cd": {"Vzz_1e21_V_per_m2": 2.29, "asymmetry": 0.45}, "H1": {"Vzz_1e21_V_per_m2": 2.22, "asymmetry": 0.12, "isotope": "2H", "quadrupole_coupling_size_MHz": 0.153, "highest_NQR_line_MHz": 0.119}, "H2": {"Vzz_1e21_V_per_m2": 2.7, "asymmetry": 0.12, "isotope": "2H", "quadrupole_coupling_size_MHz": 0.187, "highest_NQR_line_MHz": 0.146}, "H3": {"Vzz_1e21_V_per_m2": 3.18, "asymmetry": 0.1, "isotope": "2H", "quadrupole_coupling_size_MHz": 0.22, "highest_NQR_line_MHz": 0.17}, "H4": {"Vzz_1e21_V_per_m2": 2.76, "asymmetry": 0.1, "isotope": "2H", "quadrupole_coupling_size_MHz": 0.191, "highest_NQR_line_MHz": 0.148}, "P": {"Vzz_1e21_V_per_m2": 3.39, "asymmetry": 0.79}, "O1": {"Vzz_1e21_V_per_m2": 8.92, "asymmetry": 0.33, "Vzz_axis": "towards a neighbouring P", "isotope": "17O", "quadrupole_coupling_size_MHz": 5.52, "highest_NQR_line_MHz": 1.62}, "O2": {"Vzz_1e21_V_per_m2": 8.6, "asymmetry": 0.55, "Vzz_axis": "towards a neighbouring P", "isotope": "17O", "quadrupole_coupling_size_MHz": 5.32, "highest_NQR_line_MHz": 1.52}, "O3": {"Vzz_1e21_V_per_m2": 10.7, "asymmetry": 0.94, "Vzz_axis": "at 37° to the line to its nearest atom, an H", "isotope": "17O", "quadrupole_coupling_size_MHz": 6.65, "highest_NQR_line_MHz": 1.78}, "O4": {"Vzz_1e21_V_per_m2": 12.2, "asymmetry": 0.75, "Vzz_axis": "at 32° to the line to its nearest atom, an H", "isotope": "17O", "quadrupole_coupling_size_MHz": 7.53, "highest_NQR_line_MHz": 2.08}, "O5": {"Vzz_1e21_V_per_m2": -9.88, "asymmetry": 0.92, "Vzz_axis": "at 88° to the line to its nearest atom, an H", "isotope": "17O", "quadrupole_coupling_size_MHz": 6.12, "highest_NQR_line_MHz": 1.64}}}, "structure": {"cell": {"a": 5.278, "b": 10.446, "c": 8.82, "beta": 125.3}, "sites": [["Cd", "2a", 0, 0, 0], ["H", "4e", 0.1315, 0.2272, 0.5193], ["H", "4e", 0.3702, 0.5792, 0.31], ["H", "4e", 0.3799, 0.0449, 0.7125], ["H", "4e", 0.4272, 0.6058, 0.0808], ["P", "4e", 0.0847, 0.7175, 0.8304], ["O", "4e", 0.043, 0.1765, 0.866], ["O", "4e", 0.1491, 0.6403, 0.3646], ["O", "4e", 0.1587, 0.1784, 0.6278], ["O", "4e", 0.3852, 0.6363, 0.9609], ["O", "4e", 0.5141, 0.0378, 0.2351]], "relaxed_in": "r²SCAN+rVV10", "starting_structure": "a calculated one from the Materials Project"}, "ground_state": {"method": "r²SCAN+rVV10", "program": "dft", "energy_above_hull_meV_per_atom": 0, "magnetic_order": "none"}, "notes_on_the_results": {"notes": ["By Löwdin's projections, O3's p orbital along the axis of Vzz holds 1.49 electrons, and the two across it 1.79 each on average; O4's p orbital along the axis of Vzz holds 1.46 electrons, and the two across it 1.81 each on average; O5's p orbital along the axis of Vzz holds 1.88 electrons, and the two across it 1.60 each on average. These counts move charge from anions to cations, so they compare only between sites with like neighbours, and to about 0.03 electron. In our tests such counts followed large changes of a gradient, but not always those of about 10%.", "Where the asymmetry is near 1, Vzz's sign and axis say little."]}, "run_times": {"this_property": ["r²SCAN+rVV10 single point with electric field gradients (42 atoms, 108 k-points): 15 s on 16 vCPUs (AMD EPYC).", "r²SCAN+rVV10 single point (42 atoms, 108 k-points): 24 s on 16 vCPUs (AMD EPYC).", "Together these used 10 vCPU-minutes."]}}